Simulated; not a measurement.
{"formula": "AuAlAt4", "space_group": "I-4", "property": "spin–orbit splittings at the band edges", "method": {"name": "r²SCAN with spin–orbit coupling", "program": "dft", "known_error": "In our tests on 11 semiconductors with no atom heavier than tellurium, r²SCAN's split-off energies were typically 5% under the measured ones (in Carrier and Wei, arXiv:cond-mat/0403409), while its gaps are usually too narrow, and its spin splittings have had only one test against measurement (Sakano et al., arXiv:1205.3005)."}, "notes": ["The bands, and so the gap, were made self-consistent with spin–orbit coupling, with no atom moved.", "Coordinates of k are in the reciprocal axes of the conventional cell.", "The remaining notes are on the crystal's structure and ground state.", "Nearly all the compounds of At from which the hull is built are copies of like elements' compounds, so a missing competing phase is likelier than usual.", "Spin–orbit coupling, left out unless a result names it, is strong in At. In our r²SCAN tests it raised four astatides' formation energies by 0.2 eV per At atom, lowered KAtF₄'s by as much, and narrowed the astatides' gaps by up to 0.9 eV.", "The gap in r²SCAN+rVV10 is typically 20 to 30% too narrow, by our tests.", "With spin–orbit coupling a gap in r²SCAN+rVV10 is usually too narrow, so it needn't be nearer the real one than the gap without."], "structure": {"cell": {"a": 6.367, "c": 11.904}, "sites": [["Au", "2a", 0, 0, 0], ["Al", "2c", 0, 0.5, 0.25], ["At", "8g", 0.2263, 0.2332, 0.3728]], "relaxed_in": "r²SCAN+rVV10", "starting_structure": "a guess, made by putting other elements into a structure that a learned potential had relaxed, and scaling its cell"}, "values": {"r²SCAN_gap_without_the_coupling_eV": 1.84, "r²SCAN_gap_with_the_coupling_eV": 1.02, "valence_top_at": "near k = (0.01, 0.01, 0)", "conduction_bottom_at": "near k = (0.01, 0.01, 0)", "valence_spin_splitting_meV": 2, "valence_spin_splitting_coefficient_α_eV_Å": 0.1, "conduction_spin_splitting_meV": 12, "conduction_spin_splitting_coefficient_α_eV_Å": 0.58}, "ground_state": {"method": "r²SCAN+rVV10", "program": "dft", "energy_above_hull_meV_per_atom": 54, "magnetic_order": "none"}, "notes_on_the_results": {"notes": ["Without the coupling, the valence edge at Γ has three levels within 32 meV. With it, the second pair of levels there lies 41 meV lower than the first, and the third 1.48 eV lower. The closest fit to one threefold level has a split-off energy of 1.46 eV. That doesn't count as a value, since without the coupling another level lies 1.50 eV lower, and the coupling here may be strong enough to mingle the two.", "Without the coupling, the conduction edge isn't a threefold level that lies clear of the other bands, so it gets no split-off energy.", "Spins at the valence edge: the band's two branches lie 1.5 meV apart. The edge lies 0.007 Å⁻¹ from Γ, where time reversal makes them meet, and under 1 meV higher than the band there. Near Γ they part by 2αk, with a linear coefficient α of 0.10 eV Å across [0 0 1] and next to nothing along it. The spins turn the opposite way to k as k goes round the point, in Dresselhaus's pattern. Their component along any one axis makes up at most 50% of their squared length, with each direction of k weighted by its splitting squared. Rashba's pattern makes up 0% of the spins' squared length, with the same weights.", "Spins at the conduction edge: the band's two branches lie 12 meV apart. The edge lies 0.010 Å⁻¹ from Γ, where time reversal makes them meet, and 2.9 meV lower than the band there. Near Γ they part by 2αk, with a linear coefficient α of 0.58 eV Å across [0 0 1] and next to nothing along it. The spins turn the opposite way to k as k goes round the point, in Dresselhaus's pattern. Their component along any one axis makes up at most 50% of their squared length, with each direction of k weighted by its splitting squared. Rashba's pattern makes up 0% of the spins' squared length, with the same weights."]}, "run_times": {"this_property": ["r²SCAN single point, 2 runs (6 atoms): 12 s (36 k-points) and 27 s (144 k-points) on 4 vCPUs (Intel Xeon).", "r²SCAN single point with band energies, 2 runs (6 atoms, 36 k-points): 9 s (bands at 3 k-points) and 39 s (bands at 62 k-points) on 4 vCPUs (Intel Xeon).", "r²SCAN+SOC single point with band energies (6 atoms, 36 k-points, with a search for the band edges over many further k-points): 54 s on 16 vCPUs (AMD EPYC).", "Together these used 20 vCPU-minutes."]}}